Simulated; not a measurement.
{"property": "capture of carriers at a defect's level", "host": "rutile GeO₂", "formula": "GeO2", "space_group": "P4_2/mnm", "defect": "Cd on a site of Ge", "symbol": "Cd_Ge", "level": "(0/-1)", "series": ["Capture at the levels of Cd_Ge in rutile GeO₂", "Capture at the (0/-1) level of Cd_Ge in rutile GeO₂, alone and with a neighbouring defect", "Capture at the (0/-1) level of defects on a site of Ge in rutile GeO₂", "Capture at the (0/-1) level of Cd on a cation's site, in several hosts"], "method": "Every value is calculated by DFT, and not measured, in our plane-wave PAW DFT code. Each is under its method's name: the screened hybrid HSE06; DD-r²SCAN, which is r²SCAN with a share of 1/ε∞ = 0.249 of unscreened exact exchange; the middle-range hybrid HISS; or plain r²SCAN, whose gap is too narrow. The cell has 144 sites, on r²SCAN's lattice, with one mean-value k-point and smooth cutoffs centred on 510 eV (HSE06 and HISS) and 540 eV (DD-r²SCAN and r²SCAN). Each charge's start came from a search of many sites, shapes and spins in r²SCAN and HSE06. HSE06 relaxed those starts. To find two states that a downhill path joins, one charge's structure is then given the other charge and relaxed. Each method relaxed both states at those spins, and followed each along the line through the minima, with closed shells kept unpolarised. Lower electronic states were searched for at both minima's structures, and not at the other points. The points take a looser SCF tolerance than the default, which moved a test's energy by under 0.2 meV. Where the carrier leaves its orbital on the defect, the difference of the two curves is extended as a straight line. Levels have Kumagai and Oba's correction (Phys. Rev. B 89, 195205), and count from that method's own band edges. The ions beyond the cell are added, as a second vibration that a point charge displaces, to the relaxation energies, Huang–Rhys factors, light, barriers and cross-sections. Cross-sections follow Alkauskas, Yan and Van de Walle (Phys. Rev. B 90, 075202), on each method's anharmonic curves. All take HSE06's electron–phonon coupling with the bands within 26 meV of the edge, uncorrected for the cell's charge, and a point charge's Sommerfeld factor at HSE06's harmonic mean mass. That analysis is by our own code. There is no spin–orbit coupling, dispersion term, vibrational entropy or narrowing of the gap by vibrations.", "lab_check": {"result": "This kind missed most of the marks that were set before it was compared with measurements. Only its levels passed. The figures are HSE06's, mostly for Si, Ge and GaN, and no gate oxide or silicon nitride was checked.", "levels": "Passed in HSE06 and DD-r²SCAN, and missed in the other two. 55 of 57 were found, and missed by 0.13 eV on average (10% of the gap), and by up to 0.67. DD-r²SCAN's missed by 0.13, HISS's by 0.18 and r²SCAN's by 0.28. Differences within a host missed by 0.14 eV, which is 90% of their mean size, though those over 0.2 eV had the right sign in 93% of pairs. The only three in oxides (Ga₂O₃ and ZnO) were all about 0.4 eV too shallow (34 to 71% of their depth). HSE06's gaps of GaN and AlN are 8% too narrow, and the other hybrids' 5 to 16% too wide. Oxides' gaps may be further off.", "relaxation_energies": "Missed. 20 were too large by 0.17 eV on average (53% of the measured mean), as an offset and not a factor, and the other hybrids' were larger still. In GaN about 0.07 eV of that comes from how the measured ones are defined. Changes within a host were good to 28%, and those over 0.1 eV had the right sign in 96% of pairs. Ten phonon energies were 37% too low, largely as they leave out the ions beyond the cell.", "light": "Missed. All 16 energies were too low, by 0.45 eV on average (17%; DD-r²SCAN's missed by 12% and HISS's by 11%) and by up to 1.3 in ZnO, though changes over 0.2 eV within a host all had the right sign. Ten widths in GaN were within 11% on average, but their order was unreliable.", "cross_sections": "Missed badly. 30 of 44 got a value. The 16 that release under three times their relaxation energy were off by a median factor of 10, and by up to 10⁵. The other 14 were off by a median factor of about 6,000, and by up to 10¹⁰ or more, nearly all too low, as were all 7 at attractive centres.", "barriers": "Missed. The cross-sections' own had a value for only 11, which missed by 0.02 eV on average, or as much as their size. Of the 16 classical barriers on the curves, 8 were under 0.1 eV, and the rest were 0.12 to 2.3 eV. So a high barrier or a small cross-section here doesn't show that the real capture is slow."}, "known_error": "A random sample, of 69 levels of 25 defects, was repeated in HSE06 in a cell about twice as large, at one k-point. In gaps over 2 eV the levels moved by 0.3% of the gap on average, the relaxation energies by 1.5% of their mean and the barriers by 5% of theirs. In narrower gaps those were 1.3%, 7% and 27%, the last mostly in a few cases. Cross-sections typically moved under twofold, but at worst by over 10⁵ (in Ge). By the later, fuller set of those repeats, about one in nine distances between the minima, and one in seven Huang–Rhys factors, moved by 10% or more. Searching 26 crossings in all coordinates changed their barriers by about 20% of their mean, and lowered 5 by over 0.1 eV. In a small cell, VASP's HSE06 repeated 172 sums of the two relaxation energies to 0.3% of their mean in the wider gaps, and to 0.5% in the narrower. In one more it ended in another electronic state, and was 55% higher. A barrier that rests on an extended curve is rough. Searching 47 defects again, with three times the random moves, found a state that was over 0.1 eV lower at 5 of their 154 stable charges (3%), all in oxides.", "definitions": "Q is the mass-weighted distance along the straight line from the higher charge's minimum (x = 0) to the lower's (x = 1). A charge's relaxation energy is its energy at the other's structure above its own minimum. Its phonon energy is from the cell's curvature along Q about that minimum, and its Huang–Rhys factor counts the phonons in its relaxation. A barrier on the curves is the least classical energy at which the two states meet, with the carrier at its band's edge. Tunnelling or a crossing off the line can make a real activation energy far lower, and a repulsive centre's field adds to it. Marcus's is (released − λ)²/4λ, for the mean relaxation energy λ, where the two are within twofold. A capture is inverted if it releases more than the final charge's relaxation energy. Light's energies are vertical ones, between the level and that band's edge. They're given where they lie in the gap and both charges keep the carrier on the defect, and don't show that it glows. A width is at half height, for a Gaussian. It takes one vibration along the line for all those in the cell, and so is narrower than they would give wherever soft and stiff ones both take part. A cross-section is for direct capture by many phonons alone, into one final structure, and is the coefficient over √(3kT/m), with the density-of-states mass. It leaves out capture through excited or hydrogen-like states, other vibrations, Auger capture and light, so a real one can be far larger. The carrier is taken to be in its band, though many oxides trap holes by themselves. A host's atom between the sites, with an empty site beside it, has sometimes just swung aside by about 1 Å, with its bonds whole. A small v is a vacancy.", "band_gap_eV": {"HSE06": 3.77, "DD-r²SCAN": 5.0, "HISS": 5.04, "r²SCAN": 2.5}, "level_above_valence_band_eV": {"HSE06": 0.72, "DD-r²SCAN": 1.21, "HISS": 1.07, "r²SCAN": 0.18}, "distance_between_the_minima_u½Å": {"HSE06": 0.9, "DD-r²SCAN": 0.92, "HISS": 0.95, "r²SCAN": 0.82}, "longest_move_of_an_atom_Å": {"HSE06": 0.07, "DD-r²SCAN": 0.07, "HISS": 0.08, "r²SCAN": 0.06}, "part_of_each_relaxation_energy_from_ions_beyond_the_cell_eV": 0.32, "states": [{"charge": 0, "net_spin_μB": 2, "structure_in_HSE06": "One Cd lies on a 6-fold site of Ge, with 6 O at 2.04 to 2.06 Å.", "relaxation_is_a_rough_one_from_an_extended_curve_in": "r²SCAN", "relaxation_energy_eV": {"HSE06": 0.68, "DD-r²SCAN": 0.71, "HISS": 0.75, "r²SCAN": 0.49}, "phonon_energy_meV": {"HSE06": 60, "DD-r²SCAN": 62, "HISS": 62, "r²SCAN": 58}, "Huang_Rhys_factor": {"HSE06": 9.4, "DD-r²SCAN": 9.9, "HISS": 10.0, "r²SCAN": 6.5}}, {"charge": -1, "net_spin_μB": 1, "structure_in_HSE06": "One Cd lies on a 6-fold site of Ge, with 6 O at 2.07 to 2.11 Å.", "relaxation_energy_eV": {"HSE06": 0.72, "DD-r²SCAN": 0.76, "HISS": 0.8, "r²SCAN": 0.64}, "phonon_energy_meV": {"HSE06": 65, "DD-r²SCAN": 66, "HISS": 66, "r²SCAN": 63}, "Huang_Rhys_factor": {"HSE06": 9.7, "DD-r²SCAN": 10.0, "HISS": 11.0, "r²SCAN": 8.5}}], "electron_capture": {"reaction": "Cd_Ge(0) + e⁻ → Cd_Ge(-1)", "centre": "neutral", "energy_released_eV": {"HSE06": 3.05, "DD-r²SCAN": 3.79, "HISS": 3.97, "r²SCAN": 2.32}, "barrier_rests_on_an_extended_curve_in": "HSE06, DD-r²SCAN, HISS and r²SCAN", "barrier_on_the_curves_eV": {"DD-r²SCAN": "over 2.5", "HISS": "over 2.5"}, "Marcus's_barrier_eV": {"HSE06": 1.96, "DD-r²SCAN": "over 2.5", "HISS": "over 2.5", "r²SCAN": 1.37}, "emitted_light_eV": {"HSE06": 2.33, "DD-r²SCAN": 3.03, "HISS": 3.17, "r²SCAN": 1.69}, "its_width_at_0_K_eV": {"HSE06": 0.56, "DD-r²SCAN": 0.57, "HISS": 0.58, "r²SCAN": 0.53}, "absorbed_light_that_frees_the_carrier_eV": {"HSE06": 3.73, "DD-r²SCAN": 4.5, "HISS": 4.71}, "doubts_on_the_cross_section": "In HSE06 the capture releases over three times its relaxation energy, where one vibration gives far too little, and other routes usually take over.", "direct_multiphonon_cross_section_at_300_K_cm²": {"HSE06": "under 1e-24", "DD-r²SCAN": "under 1e-24", "HISS": "under 1e-24", "r²SCAN": 3e-23}, "in_HSE06": {"coupling_eV_per_u½Å": 0.015, "coupling_taken_at": "Cd_Ge(-1)", "Sommerfeld_factor_at_300_K": 1.0}}, "hole_capture": {"reaction": "Cd_Ge(-1) + h⁺ → Cd_Ge(0)", "centre": "attractive", "energy_released_eV": {"HSE06": 0.72, "DD-r²SCAN": 1.21, "HISS": 1.07, "r²SCAN": 0.18}, "barrier_rests_on_an_extended_curve_in": "HSE06 and r²SCAN", "barrier_on_the_curves_eV": {"HSE06": 0.0, "DD-r²SCAN": 0.09, "HISS": 0.04, "r²SCAN": 0.06}, "Marcus's_barrier_eV": {"HSE06": 0.0, "DD-r²SCAN": 0.08, "HISS": 0.03, "r²SCAN": 0.07}, "emitted_light_eV": {"DD-r²SCAN": 0.5, "HISS": 0.32}, "absorbed_light_that_frees_the_carrier_eV": {"HSE06": 1.45, "DD-r²SCAN": 1.97, "HISS": 1.87, "r²SCAN": 0.82}, "doubts_on_the_cross_section": "The coupling along the line is very weak, as it is where symmetry forbids it, so other vibrations, or a band just past the edge, may carry the capture. An attractive centre often captures much faster through its hydrogen-like states.", "direct_multiphonon_cross_section_at_300_K_cm²": {"HSE06": 1.5e-21, "DD-r²SCAN": 3.3e-22, "HISS": 8.8e-22, "r²SCAN": 3e-22}, "its_range_among_the_hybrids_in_decades": 0.7, "in_HSE06": {"coupling_eV_per_u½Å": 0.0, "coupling_taken_at": "Cd_Ge(0)", "Sommerfeld_factor_at_300_K": 14.0, "coefficient_at_300_K_cm³_per_s": 1.6e-14, "cross_section_cm²": {"150 K": 3.2e-21, "450 K": 9.6e-22}, "its_activation_energy_near_300_K_eV": -0.03}}, "agreement_between_methods": {"the_level_lies": {"in the gap's lower half": "HSE06, DD-r²SCAN, HISS and r²SCAN"}, "the_lower_barrier_on_the_curves_is": {"the hole's": "HSE06, DD-r²SCAN, HISS and r²SCAN"}, "the_electron's_capture_is": {"inverted": "HSE06, DD-r²SCAN, HISS and r²SCAN"}, "the_hole's_capture_is": {"inverted": "HSE06, DD-r²SCAN and HISS", "not inverted": "r²SCAN"}, "range_of_λ_among_the_hybrids_as_percent_of_its_mean": 9}, "atoms_in_HSE06": {"orbital_that_takes_the_carrier": "By Löwdin's projections at x = 0.5 and one k-point, which can make like atoms differ, it has 19% on O2 (mostly p), 19% on O1 (mostly p), 16% on Cd1 (mostly d), 7% on O5 (mostly p), 7% on O3 (mostly p) and 6% on O4 (mostly p), and 4% on the half of the atoms that is furthest from the defect.", "bonds_and_near_distances_that_change_most_Å_from_0_to_-1": ["O2–Cd1 2.038 → 2.108", "O1–Cd1 2.038 → 2.108", "O7–Ge3 1.877 → 1.818", "O8–Ge3 1.877 → 1.818", "O1–Ge1 1.839 → 1.785", "Ge2–O2 1.839 → 1.785"], "columns": "atom | place at x = 0, in Å from the defect's middle | move to x = 1, in Å | moments at x = 0 and 1, in μB | Bader charges likewise", "about_those_places": "The cell is periodic, and some of these atoms lie nearer to each other, or to the defect's middle, by their images in the next cell than by these places."}, "curves_in_HSE06": {"columns": "x | Q in u½Å | the cell's energy in eV above its own minimum, of Cd_Ge(0) | of Cd_Ge(-1). Brackets mark a point that the curve leaves out, as one charge's electrons are changing their state there or before it, and a dash one that wasn't obtained.", "points": ["-2.71 | -2.44 | 2.606 | –", "-1.99 | -1.79 | 1.402 | –", "-1.30 | -1.17 | 0.600 | (1.810)", "-0.63 | -0.57 | 0.139 | 1.047", "0.00 | 0.00 | 0.000 | 0.400", "0.25 | 0.23 | 0.022 | 0.226", "0.50 | 0.45 | 0.089 | 0.101", "0.75 | 0.68 | 0.200 | 0.025", "1.00 | 0.90 | 0.356 | 0.000", "1.59 | 1.43 | (0.791) | 0.144", "2.20 | 1.98 | – | 0.607", "2.81 | 2.53 | – | 1.409", "3.43 | 3.09 | – | 2.611"]}, "host_crystal": {"primitive_cell_Å": ["0.0000 0.0000 2.8701", "4.4116 0.0000 0.0000", "0.0000 4.4116 0.0000"], "supercell_matrix": [[3, 0, 2], [-3, 2, 0], [-3, 0, 2]], "nearest_image_Å": 12.3, "means_over_directions_in_r²SCAN": {"optical_permittivity": 4.02, "static_permittivity": 13.1, "mean_longitudinal_optical_phonon_meV": 91}, "masses_of_one_band_and_valley_in_HSE06": {"electron": {"density_of_states": 0.27, "harmonic_mean": 0.27}, "hole": {"density_of_states": 1.3, "harmonic_mean": 1.3}}}, "run_times": ["HSE06 relaxation and search for lower electronic states in our DFT code, 3 runs (144 atoms): 19 to 25 s each on one H100.", "HSE06 in our DFT code: both charges' relaxations, the points of both curves, and the searches for lower electronic states (144 atoms): 182 s on one H100.", "HSE06 relaxation of the perfect supercell, and band edges in the primitive cell, in our DFT code (144 atoms): 15 s on one H100.", "HSE06 electron–phonon couplings with the band edges in our DFT code (144 atoms): 135 s on one H100.", "DD-r²SCAN in our DFT code: both charges' relaxations, the points of both curves, and the searches for lower electronic states (144 atoms): 199 s on one H100.", "DD-r²SCAN relaxation of the perfect supercell, and band edges in the primitive cell, in our DFT code (144 atoms): 16 s on one H100.", "HISS in our DFT code: both charges' relaxations, the points of both curves, and the searches for lower electronic states (144 atoms): 191 s on one H100.", "HISS relaxation of the perfect supercell, and band edges in the primitive cell, in our DFT code (144 atoms): 26 s on one H100.", "r²SCAN in our DFT code: both charges' relaxations, the points of both curves, and the searches for lower electronic states (144 atoms): 744 s on 32 vCPUs (AMD EPYC 9755).", "r²SCAN relaxation of the perfect supercell, and band edges in the primitive cell, in our DFT code (144 atoms): 33 s on 32 vCPUs (Intel Xeon)."]}